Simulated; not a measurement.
{"formula": "Ag3I2F", "space_group": "Cmcm", "property": "band gap", "method": {"name": "HSE06, without phonons or spin–orbit coupling, but for the values that name the coupling", "program": "dft", "known_error": "In our tests on 80 compounds of Cu or Ag, HSE06 missed the measured gap by 0.35 eV on average, and was usually too narrow."}, "notes": ["HSE06's band edges were sought on its k-mesh, at points where the ground state's bands lie at or near their edges, and where its own levels pointed to a narrower gap. So a place that symmetry doesn't fix is usually taken from those bands, and is only rough.", "The change that spin–orbit coupling makes to the gap is from HSE06 made self-consistent with it.", "Coordinates of k are in the reciprocal axes of the conventional cell."], "values": {"band_gap_eV": 2.63, "gap_type": "indirect", "valence_top_at": "near k = (1, 0, 0.27)", "conduction_bottom_at": "Γ", "least_direct_gap_eV": 3.17, "least_direct_gap_at": "Γ", "band_gap_with_spin_orbit_eV": 2.58, "least_direct_gap_with_spin_orbit_eV": 3.03}, "structure": {"cell": {"a": 14.571, "b": 7.084, "c": 5.957}, "sites": [["Ag", "4c", 0, 0.0364, 0.25], ["Ag", "8e", 0.3835, 0, 0], ["I", "8g", 0.1566, 0.8129, 0.25], ["F", "4c", 0, 0.351, 0.25]], "relaxed_in": "r²SCAN+rVV10", "starting_structure": "a calculated one from the Alexandria database"}, "ground_state": {"method": "r²SCAN+rVV10", "program": "dft", "energy_above_hull_meV_per_atom": 37, "band_gap_eV": 1.9, "band_gap_with_spin_orbit_eV": 1.88, "magnetic_order": "none"}, "run_times": {"this_property": ["HSE06 single point with band energies, 2 runs (12 atoms): 18 s (3×3×3 k-mesh, bands at 1 k-point) and 33 s (36 k-points, bands at 5 k-points) on 16 vCPUs (Intel Xeon).", "HSE06+SOC single point with band energies (12 atoms, 3×3×3 k-mesh, bands at 1 k-point): 75 s on 32 vCPUs (Intel Xeon).", "Together these used 54 vCPU-minutes."]}}